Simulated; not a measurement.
{"formula": "C18H28MnN6O2S2", "space_group": "P-1", "property": "orbital make-up of the electronic states", "method": {"name": "r²SCAN+rVV10, with Löwdin's projections of the states", "program": "our DFT code", "known_error": "In our tests on 61 crystals, our DFT code and VASP agreed within 0.05 eV on a centre and 1 point on a share nine times in ten, but another choice of orbitals often changes a share by 10 to 60% of itself, and typically moves a centre by 0.1 eV, or by 0.3 for an early metal's d and 0.7 for a metal's p."}, "notes": ["Our DFT code projects the states on free atoms' orbitals, made orthogonal by Löwdin's method, and our own script averages over energy, so counts and shares are approximate.", "A shell's centre is the mean energy of the middle 80% of its filled states, over all its element's atoms, and its marks are the means around their 10% and 90% points. Its count includes its share of the bonds, so a formally empty shell has one too.", "What a shell has below the lowest energy that is counted, as in the 2s bands of N, O and F, is left out, so its count can be short.", "Energies are from the valence-band top, and states are counted down to −12 eV. A shell may have gaps between its marks, so its centre is a mean and needn't be a level. Weight in a distant band can pull a mark far out, and the centre too.", "The shares of the highest filled and the lowest empty state are means over any states that are degenerate with them. Those within 0.3 eV can differ, since a flatter band nearby can outweigh that state.", "The rest of the states lies in shells that aren't named, such as most elements' outer s, or in no orbital, as between the atoms. Most metals' empty p shells aren't projected on, so their neighbours' counts and shares take in part of that weight.", "The remaining notes are on the crystal's structure and ground state.", "Without a U, the gap in r²SCAN+rVV10 of a compound with moments on an open d shell can be several times too narrow.", "r²SCAN+rVV10 can choose the wrong magnetic order, or give one to a crystal that really has none."], "caution": "The crystal's structure or ground state is in some doubt; see the notes after the results.", "structure": {"cell": {"a": 6.968, "b": 8.24, "c": 10.097, "alpha": 75.68, "beta": 84.12, "gamma": 77.88}, "sites": [["N", "2i", 0.0862, 0.2135, 0.8402], ["N", "2i", 0.1334, 0.0751, 0.1519], ["N", "2i", 0.2279, 0.63, 0.5422], ["H", "2i", -0.0031, 0.3803, 0.9659], ["H", "2i", 0.0059, 0.8437, 0.5587], ["H", "2i", 0.0694, 0.6335, 0.7984], ["H", "2i", 0.1812, 0.0724, 0.695], ["H", "2i", 0.18, 0.5748, 0.3555], ["H", "2i", 0.2391, 0.8881, 0.4859], ["H", "2i", 0.274, 0.3048, 0.5164], ["H", "2i", 0.2063, 0.8065, 0.6637], ["H", "2i", 0.3238, 0.7323, 0.3439], ["H", "2i", 0.3516, 0.6343, 0.1313], ["H", "2i", 0.3584, 0.8507, 0.8697], ["H", "2i", 0.4256, 0.5137, 0.4048], ["H", "2i", 0.4797, 0.807, 0.1044], ["H", "2i", 0.4528, 0.3487, 0.9957], ["Mn", "1a", 0, 0, 0], ["C", "2i", 0.0593, 0.3701, 0.8647], ["C", "2i", 0.1018, 0.5117, 0.7705], ["C", "2i", 0.1628, 0.1981, 0.7153], ["C", "2i", 0.1655, 0.8013, 0.5637], ["C", "2i", 0.183, 0.4953, 0.639], ["C", "2i", 0.2147, 0.33, 0.6143], ["C", "2i", 0.2507, 0.1067, 0.2128], ["C", "2i", 0.2924, 0.611, 0.4044], ["C", "2i", 0.4243, 0.7233, 0.0548], ["O", "2i", 0.2836, 0.8198, 0.9568], ["S", "2i", 0.4088, 0.15, 0.3004]], "relaxed_in": "r²SCAN+rVV10", "starting_structure": "a measured one from the Crystallography Open Database"}, "values": {"filled_shells": {"N 2p": {"electrons_per_atom": 3.4, "centre_eV": -5.17, "lower_mark_eV": -8.5, "upper_mark_eV": -1.5}, "H 1s": {"electrons_per_atom": 0.6, "centre_eV": -6.64, "lower_mark_eV": -9.6, "upper_mark_eV": -4.0}, "Mn 3d": {"electrons_per_atom": 5.2, "centre_eV": -2.1, "lower_mark_eV": -5.2, "upper_mark_eV": -0.3}, "C 2p": {"electrons_per_atom": 2.7, "centre_eV": -6.32, "lower_mark_eV": -9.4, "upper_mark_eV": -3.2}, "O 2p": {"electrons_per_atom": 4.6, "centre_eV": -5.85, "lower_mark_eV": -9.2, "upper_mark_eV": -2.9}, "S 3p": {"electrons_per_atom": 4.3, "centre_eV": -3.23, "lower_mark_eV": -7.1, "upper_mark_eV": -1.6}}, "shares_within_0.3_eV_of_the_valence_band_top_percent": {"Mn 3d": 61, "N 2p": 20, "C 2p": 3, "S 3p": 2, "H 1s": 2, "the rest": 12}, "shares_within_0.3_eV_of_the_conduction_band_bottom_percent": {"C 2p": 52, "N 2p": 21, "Mn 3d": 16, "H 1s": 4, "S 3p": 1, "the rest": 6}, "shares_of_the_highest_filled_state_percent": {"Mn 3d": 61, "N 2p": 19, "C 2p": 4, "S 3p": 2, "H 1s": 1, "the rest": 13}, "shares_of_the_lowest_empty_state_percent": {"C 2p": 45, "Mn 3d": 23, "N 2p": 20, "H 1s": 4, "S 3p": 2, "the rest": 6}, "other_spins_edge_below_the_valence_band_top_eV": 1.19, "other_spins_edge_above_the_conduction_band_bottom_eV": 0.25, "top_and_bottom_have_opposite_spins": true}, "ground_state": {"method": "r²SCAN+rVV10", "program": "our DFT code", "energy_above_hull_meV_per_atom": 181, "magnetic_order": "ferromagnetic", "kind_of_order_is_decided_in_this_method": false}, "notes_on_the_results": {"notes": ["The remaining notes are on the crystal's structure and ground state.", "Its volume ends 6% smaller than in the measured structure from which it began. The calculation leaves out thermal and zero-point expansion.", "The magnetic order is undecided, since the lowest states are too close to rank with confidence."]}, "run_times": {"this_property": ["Our DFT code, r²SCAN+rVV10 single point with density of states (57 atoms, 48 k-points, 336-point k-mesh for the density of states, spin-polarised): 4.5 min on 16 vCPUs (Intel Xeon)."]}}